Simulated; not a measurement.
{"formula": "NbAsO4", "space_group": "Pna2_1", "property": "orbital make-up of the electronic states", "method": {"name": "r²SCAN, with Löwdin's projections of the states", "program": "our DFT code", "known_error": "In our tests on 61 crystals, our DFT code and VASP agreed within 0.05 eV on a centre and 1 point on a share nine times in ten, but another choice of orbitals often changes a share by 10 to 60% of itself, and typically moves a centre by 0.1 eV, or by 0.3 for an early metal's d and 0.7 for a metal's p."}, "notes": ["Our DFT code projects the states on free atoms' orbitals, made orthogonal by Löwdin's method, and our own script averages over energy, so counts and shares are approximate.", "A shell's centre is the mean energy of the middle 80% of its filled states, over all its element's atoms, and its marks are the means around their 10% and 90% points. Its count includes its share of the bonds, so a formally empty shell has one too.", "What a shell has below the lowest energy that is counted, as in the 2s bands of N, O and F, is left out, so its count can be short.", "Energies are from the valence-band top, and states are counted down to −12 eV, or −17 for As 4s. A shell may have gaps between its marks, so its centre is a mean and needn't be a level. Weight in a distant band can pull a mark far out, and the centre too.", "The shares of the highest filled and the lowest empty state are means over any states that are degenerate with them. Those within 0.3 eV can differ, since a flatter band nearby can outweigh that state.", "The rest of the states lies in shells that aren't named, such as most elements' outer s, or in no orbital, as between the atoms. Most metals' empty p shells aren't projected on, so their neighbours' counts and shares take in part of that weight.", "The remaining notes are on the crystal's structure and ground state.", "In a wide-gap oxide of Ti, V, Nb, Ta, Mo or W, the gap in r²SCAN is typically 0 to 15% below the measured edge of absorption, by our tests."], "values": {"filled_shells": {"Nb 4d": {"electrons_per_atom": 2.5, "centre_eV": -3.67, "lower_mark_eV": -5.6, "upper_mark_eV": -1.7}, "As 4s": {"electrons_per_atom": 1.5, "centre_eV": -7.01, "lower_mark_eV": -10.8, "upper_mark_eV": -0.6}, "As 4p": {"electrons_per_atom": 1.6, "centre_eV": -4.03, "lower_mark_eV": -6.2, "upper_mark_eV": -0.7}, "O 2p": {"electrons_per_atom": 4.9, "centre_eV": -2.8, "lower_mark_eV": -6.0, "upper_mark_eV": -0.7}}, "shares_within_0.3_eV_of_the_valence_band_top_percent": {"O 2p": 79, "As 4s": 9, "As 4p": 9, "Nb 4d": 2, "the rest": 2}, "shares_within_0.3_eV_of_the_conduction_band_bottom_percent": {"Nb 4d": 74, "O 2p": 13, "As 4p": 8, "the rest": 4}, "shares_of_the_highest_filled_state_percent": {"O 2p": 95, "Nb 4d": 2, "As 4p": 1, "As 4s": 1, "the rest": 1}, "shares_of_the_lowest_empty_state_percent": {"Nb 4d": 71, "As 4p": 12, "O 2p": 12, "the rest": 5}}, "structure": {"cell": {"a": 5.477, "b": 4.931, "c": 11.917}, "sites": [["Nb", "4a", 0.1024, 0.0183, 0], ["As", "4a", 0.0766, 0.4097, 0.2519], ["O", "4a", 0.0895, 0.708, 0.4363], ["O", "4a", 0.1422, 0.2236, 0.5329], ["O", "4a", 0.1388, 0.8235, 0.8294], ["O", "4a", 0.1524, 0.1652, 0.1487]], "relaxed_in": "r²SCAN", "starting_structure": "a calculated one from the Materials Project"}, "ground_state": {"method": "r²SCAN", "program": "our DFT code", "energy_above_hull_meV_per_atom": 32, "magnetic_order": "none"}, "notes_on_the_results": {"notes": ["The remaining notes are on the crystal's structure and ground state.", "Another structure of this formula, one built by analogy with a form of BiNbO₄, in space group P-1, lies 13 meV per atom below the crystal."]}, "run_times": {"this_property": ["Our DFT code, r²SCAN single point with density of states (24 atoms, 75 k-points, 550-point k-mesh for the density of states): 2.1 min on 16 vCPUs (Intel Xeon)."]}}